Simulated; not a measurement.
{"formula": "C34H20N2O8", "space_group": "P-1", "property": "refractive index and optical absorption", "method": {"name": "r²SCAN+rVV10 by independent particles, moved to HSE06's gap, without excitons, local fields, phonons or spin–orbit coupling", "program": "dft", "known_error": "In our tests on three crystals of molecules or rare-gas atoms the refractive index was 6 to 9% too high, partly because their relaxed cells are denser than the measured ones."}, "notes": ["Local fields, which are strong in a molecule or a molecular ion, would lower the index most along its bonds, and can halve the birefringence, though they hardly changed a carbonate's.", "The onsets rest on HSE06's gap, which is too narrow in such crystals, and leave out excitons, which lower a real edge and so take back much of that error, or reverse it. In our two tests, that gap lay 0.3 and 0.4 eV above the measured edge of absorption.", "Coordinates of k are in the reciprocal axes of the conventional cell."], "caution": "Some of these results are doubtful; see the notes after them.", "structure": {"cell": {"a": 7.184, "b": 8.675, "c": 10.739, "alpha": 79.06, "beta": 76.64, "gamma": 77.04}, "sites": [["C", "2i", 0.0441, 0.4214, 0.2501], ["C", "2i", 0.0415, 0.468, 0.3764], ["C", "2i", 0.0112, 0.1414, 0.8081], ["C", "2i", 0.055, 0.9655, 0.37], ["C", "2i", 0.1095, 0.9315, 0.2399], ["C", "2i", 0.1209, 0.0751, 0.551], ["C", "2i", 0.1292, 0.5643, 0.5384], ["C", "2i", 0.1757, 0.0418, 0.4173], ["C", "2i", 0.1773, 0.5332, 0.4119], ["C", "2i", 0.1702, 0.7134, 0.8277], ["C", "2i", 0.1815, 0.1779, 0.731], ["C", "2i", 0.2373, 0.6356, 0.6078], ["C", "2i", 0.2361, 0.1445, 0.6036], ["C", "2i", 0.281, 0.9752, 0.1601], ["C", "2i", 0.3411, 0.0843, 0.3341], ["C", "2i", 0.3249, 0.6103, 0.8972], ["C", "2i", 0.3932, 0.0507, 0.2069], ["H", "2i", -0.0341, 0.1677, 0.9065], ["H", "2i", 0.0365, 0.7405, 0.8992], ["H", "2i", 0.217, 0.8264, 0.7834], ["H", "2i", 0.3205, 0.9488, 0.0617], ["H", "2i", 0.3099, 0.5576, 0.3461], ["H", "2i", 0.275, 0.233, 0.768], ["H", "2i", 0.3714, 0.1749, 0.5465], ["H", "2i", 0.4331, 0.1453, 0.3667], ["H", "2i", 0.4559, 0.6169, 0.0357], ["H", "2i", 0.5228, 0.0864, 0.1449], ["O", "2i", 0.1623, 0.4319, 0.15], ["O", "2i", 0.3598, 0.6854, 0.981], ["O", "2i", 0.3895, 0.6834, 0.569], ["O", "2i", 0.404, 0.4749, 0.8755], ["N", "2i", 0.1257, 0.6406, 0.7321]], "relaxed_in": "r²SCAN+rVV10", "starting_structure": "a measured one from the Crystallography Open Database"}, "values": {"refractive_index_at_long_wavelengths": 1.96, "electronic_permittivity": 3.86, "refractive_index_at_589_nm": 2.14, "refractive_index_at_589_nm_by_polarisation": {"at 37° from b": 1.45, "at 19° from a": 2.17, "at 17° from c": 2.64}, "birefringence_at_long_wavelengths": 0.577, "birefringence_at_589_nm": 1.187, "abbe_number": null, "onset_of_direct_absorption_at_1_per_μm_eV": 1.57, "onset_above_band_gap_eV": 0.06, "onset_of_direct_absorption_at_10_per_μm_eV": 2.48, "direct_absorption_at_589_nm_per_μm": 0, "efficiency_of_an_ideal_solar_cell_0.5_μm_thick_by_direct_absorption_percent": 15.6}, "ground_state": {"method": "r²SCAN+rVV10", "program": "dft", "energy_above_hull_meV_per_atom": 193, "magnetic_order": "none"}, "notes_on_the_results": {"notes": ["Every transition is moved up by 0.55 eV, which makes the least direct gap 1.57 eV, as in HSE06. The band gap in HSE06 is 1.51 eV, and without phonons nothing is absorbed between the two.", "The transition across r²SCAN+rVV10's least direct gap, at the zone-boundary point k = (0.5, 0.5, 0.5), is weak: its Kane energy 2|p|²/m is 0.09 eV, as a mean over polarisations. The first transition at that point whose mean Kane energy is 1 eV or more lies 1.19 eV higher.", "Some polarisation reaches 1 per μm at 1.57 eV, but from 1.84 to 2.41 eV none does, and only at 3.30 eV do they all. The first polarisation lies at 16° from b and the last at 40° from a, 64° apart. In between, the strongest absorption falls back to 0.00 per μm, at 1.99 eV.", "Up to 9 eV, the mean ε₂, smoothed by 0.1 eV, has 6 peaks, of which the lowest in energy and the most prominent are 0.75 at 1.7 eV, 3.8 at 2.6 eV, 3.8 at 4.6 eV and 4.3 at 5.5 eV.", "The mean index rises by 0.6136 from 656 to 486 nm, for an Abbe number of 1.9, which doesn't count, since the crystal absorbs at or near those wavelengths.", "Sunlight (AM1.5G) offers 28.6 mA/cm² above the band gap of 1.51 eV, of which a film 500 nm thick on a mirror, with no reflection at its front, absorbs 14.2 by direct transitions. With only the radiative loss of a perfect absorber with that gap, a film's efficiency would be 15.6%.", "A weaker band lies below the main absorption, and the onset at 1 per μm may be either's.", "The remaining notes are on the crystal's structure and ground state.", "Its volume ends 6% smaller than in the measured structure from which it began. The calculation leaves out thermal and zero-point expansion.", "In our tests on crystals of molecules, so narrow a gap in r²SCAN+rVV10 was typically 25 to 40% narrower than HSE06's, which may itself be too narrow."]}, "run_times": {"this_property": ["HSE06 single point with band energies (64 atoms, 18 k-points, bands at 6 k-points): 54 s on 32 vCPUs (Intel Xeon).", "r²SCAN+rVV10 single point with independent-particle optics (64 atoms, 60 k-points, 260 bands, k·p interpolation between the k-points): 2.5 min on 16 vCPUs (Intel Xeon).", "r²SCAN+rVV10 single point with independent-particle optics (64 atoms, 60 k-points, 1 k-point for the optics, 77 empty bands): 77 s on 16 vCPUs (Intel Xeon).", "Together these used 89 vCPU-minutes."]}}